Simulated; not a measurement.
{"formula": "V2SiO4", "space_group": "Fd-3m", "property": "lattice thermal conductivity", "of": {"temperature_K": 600}, "method": {"name": "the phonons' Boltzmann equation with three-phonon, four-phonon and isotope scattering but none by spins, and wave-like tunnelling between branches, on forces from r²SCAN+U", "program": "The DFT code, phono3py 4.13 and FourPhonon 1.3, with our own scripts for the force constants", "known_error": "In our test of r²SCAN near 300 K on 44 crystals that are bonded in three dimensions, it lay typically 13% above single crystals' measured values and 50% above polycrystals', and one in ten was off by a factor of 2. None of those was a metal or a magnet, or held hydrogen."}, "notes": ["The conductivity is a mean over directions, for the perfect lattice as it is at 0 K, whether or not that survives to this temperature.", "The force constants were fitted to the forces in 22 randomly displaced supercells, with Born charges found by perturbation theory with PBEsol+U, on the crystal as relaxed in that, with a U of 2.4 eV on V.", "The strongest bonds set the cubic forces' share, which says little of a loosely held atom.", "The carriers' medians are weighted by the heat that each mode carries, and that of the free path needn't be the product of the other two. These medians follow whichever modes still carry the heat, so more scattering can raise them.", "Branches are counted from the lowest at each wavevector.", "The phonons' mesh has 729 wavevectors, and a listed mode's share of the heat is that of all its equivalent wavevectors together. The modes nearest Γ also stand for the longer waves that the mesh misses, so their shares, and those of the lowest frequencies, depend on the mesh.", "Tunnelling between branches is in the conductivity, and is left out of the shares of the heat and of the medians.", "The crystal is taken as perfectly ordered, and any mixing of its elements on one kind of site, as in a solid solution, would usually lower the conductivity, and greatly if their masses differ widely.", "The heat capacity and the diffusivity too are the vibrations' alone.", "Wavevectors q are in the reciprocal axes of the conventional cell.", "The remaining notes are on the crystal's structure and ground state.", "In our tests on oxides, the gap in r²SCAN with a U missed measured ones by 0.5 eV on average, and was about as often too wide as too narrow.", "r²SCAN+U can choose the wrong magnetic order, or give one to a crystal that really has none."], "caution": "The crystal's structure or ground state is in some doubt; see the notes after the results.", "structure": {"origin_choice": 2, "cell": {"a": 8.24}, "sites": [["V", "16c", 0, 0, 0], ["Si", "8b", 0.375, 0.375, 0.375], ["O", "32e", 0.2596, 0.2596, 0.2596]], "relaxed_in": "r²SCAN+U (U = 1 eV on V)", "starting_structure": "a calculated one from the Materials Project"}, "values": {"conductivity_W_per_m_K": 17, "isotopically_pure_conductivity_W_per_m_K": 17, "conductivity_in_100_nm_grains_W_per_m_K": 11, "frequency_below_which_heat_is_carried_in_100_nm_grains_cm-1": {"50%": 143, "90%": 270}, "percent_of_heat_by_the_lowest_three_branches_in_100_nm_grains": 68, "lattice_thermal_diffusivity_mm2_per_s": 4.7, "isochoric_heat_capacity_MJ_per_m3_K": 3.7, "heat_carriers": {"median_free_path_nm": 38, "median_speed_km_per_s": 4.4, "median_lifetime_ps": 8.3, "percent_of_heat_capacity_that_carries_half_the_heat": 1.2}, "frequency_below_which_heat_is_carried_cm-1": {"50%": 111, "90%": 241}, "percent_of_heat_by_frequency_cm-1": {"0 to 50": 11, "50 to 100": 30, "100 to 150": 26, "150 to 200": 15, "200 to 250": 10, "250 to 300": 4, "300 to 350": 3, "over 350": 2}, "percent_of_heat_by_branch": {"1": 31, "2": 22, "3": 25, "4": 3, "5": 2, "6": 2, "7 to 42": 14}, "modes_that_carry_the_most_heat": [{"branch": 3, "at": "q = (1/9, 1/9, 1/9)", "equivalent_wavevectors": 8, "frequency_cm-1": 65, "speed_km_per_s": 8.2, "lifetime_ps": 39, "percent_of_heat": 9.2}, {"branch": 1, "at": "q = (1/3, 1/9, 1/9)", "equivalent_wavevectors": 24, "frequency_cm-1": 70, "speed_km_per_s": 4.4, "lifetime_ps": 25, "percent_of_heat": 3.6}, {"branch": 2, "at": "q = (1/3, 1/9, 1/9)", "equivalent_wavevectors": 24, "frequency_cm-1": 74, "speed_km_per_s": 4.9, "lifetime_ps": 18, "percent_of_heat": 3.2}, {"branch": 1, "at": "q = (1/9, 1/9, 1/9)", "equivalent_wavevectors": 8, "frequency_cm-1": 41, "speed_km_per_s": 5.1, "lifetime_ps": 30, "percent_of_heat": 2.8}, {"branch": 2, "at": "q = (1/9, 1/9, 1/9)", "equivalent_wavevectors": 8, "frequency_cm-1": 41, "speed_km_per_s": 5.1, "lifetime_ps": 30, "percent_of_heat": 2.8}, {"branch": 3, "at": "q = (2/9, 2/9, 0)", "equivalent_wavevectors": 12, "frequency_cm-1": 106, "speed_km_per_s": 7.9, "lifetime_ps": 11, "percent_of_heat": 2.7}, {"branch": 1, "at": "q = (2/9, 0, 0)", "equivalent_wavevectors": 6, "frequency_cm-1": 42, "speed_km_per_s": 4.5, "lifetime_ps": 52, "percent_of_heat": 2.7}, {"branch": 2, "at": "q = (2/9, 0, 0)", "equivalent_wavevectors": 6, "frequency_cm-1": 42, "speed_km_per_s": 4.5, "lifetime_ps": 52, "percent_of_heat": 2.7}], "heat_capacity_weighted_anharmonic_linewidth_percent_of_frequency": 1.7, "cubic_forces_at_classical_thermal_displacements_percent_of_harmonic": 21, "four_phonon_percent_of_heat_carrying_phonons_scattering": 7, "tunnelling_percent_of_conductivity": 4}, "ground_state": {"method": "r²SCAN+U", "program": "dft", "energy_above_hull_meV_per_atom": 0, "magnetic_order": "antiferromagnetic"}, "notes_on_the_results": {"notes": ["The forces are those of the antiferromagnetic state that was calculated, at 0 K. Its spins then have less symmetry than the crystal, so the fit averages the force constants over their domains, and misses the harmonic forces by 5.3%. Heat that the spins carry is left out, and so is their scattering of phonons. That scattering would lower the lattice's part, above all where the spins are disordered. In our test at 300 K, MnF₂, MnO and MnTe, and NiO and Fe₂O₃ with a U, came out at 0.7 to 1.4 times their measured conductivities, but Cr₂O₃ at 3.4 times.", "The conductivity would be 8% higher without four-phonon scattering, and 1% lower in the relaxation-time approximation.", "Our own correction for the longest sound waves, which phono3py's mesh samples poorly, gives 11% of the conductivity.", "The grains' walls are taken to scatter every phonon. The conductivity in grains includes 0.74 W/(m K) of tunnelling, which was calculated again with the walls' scattering added to the modes' widths.", "Tunnelling isn't calculated again for the mean values without four-phonon scattering and with one isotope of each element, but is held at 0.74 W/(m K).", "By the fitted force constants, the lowest optical mode at Γ is 206 cm⁻¹, with 84% of its kinetic energy on V and 16% on O; and the lowest mode of the waves that double the cell, at L, is 157 cm⁻¹, moving the atoms mostly across the wavevector, with 69% of its kinetic energy on V and 27% on O. A mode can be low because its atoms are heavy, so these shares needn't show which atom is held most loosely.", "A separate calculation of its harmonic spectrum, by frozen waves, found no imaginary mode at its own wavevectors.", "The remaining notes are on the crystal's structure and ground state.", "The crystal's relaxation began in space group Imma with 14 atoms in the primitive cell, and ended within 0.03 Å of the higher symmetry of space group Fd-3m.", "In its magnetic order, a distortion shifts atoms by up to 0.04 Å, which is averaged out in the structure that is given."]}, "run_times": {"this_property": ["Drawing of randomly displaced supercells: 1 s on 4 vCPUs (AMD EPYC).", "r²SCAN+U single point, 26 runs (spin-polarised): from 18 s (84 atoms, 4 k-points) to 1.8 min (140 atoms, 2×2×2 k-mesh) on 16 vCPUs (AMD EPYC), summing to 19 min.", "PBEsol+U single point, 2 runs (28 atoms, spin-polarised): 16 s (36 k-points) and 27 s (150 k-points) on 4 vCPUs (AMD EPYC).", "PBEsol+U relaxation (28 atoms, 36 k-points, spin-polarised, 8 steps): 27 s on 16 vCPUs (AMD EPYC).", "PBEsol+U single point with band energies, 3 runs (28 atoms, 150 k-points, spin-polarised): from 22 s (bands at 23 k-points) to 36 s (bands at 65 k-points) on 16 vCPUs, summing to 81 s.", "PBEsol+U DFPT permittivity and Born charges with their ground state (28 atoms, 64 k-points, 64-point k-mesh for the field's response in a reduced basis, spin-polarised): 4.3 min on 16 vCPUs (AMD EPYC).", "phono3py and FourPhonon, phonon Boltzmann transport with three-phonon scattering and randomly sampled four-phonon processes, after a fit of force constants to given forces (14 atoms, 729 three-phonon q-points): 91 s on 16 vCPUs (AMD EPYC).", "Together these used 7.2 vCPU-hours."]}}